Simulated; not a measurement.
{"formula": "GaAl(PO4)2", "space_group": "C2", "property": "Raman spectrum", "method": {"name": "harmonic modes at Γ, from force constants, Born charges and Raman tensors by perturbation theory in r²SCAN, with Placzek's formula for a powder's areas at 532 nm and 300 K, off resonance", "program": "The DFT code, with our own scripts for the modes, their symmetries and their areas", "known_error": "In our tests on 40 insulators, half of 110 measured Raman lines were met within 1.4%, and nine in ten within 7%; the line of largest area was the one that is measured strongest in 8 of 10 crystals (whose spectra we took from memory), and no efficiency was set against a measured one."}, "notes": ["Strongest means of largest area. Widths aren't calculated, and a narrow line may stand taller.", "Only a few kinds of bond are examined in naming a mode's motion, so it may also stretch others.", "Stability away from Γ wasn't calculated.", "The remaining notes are on the crystal's structure and ground state.", "The gap in r²SCAN is typically 20 to 30% too narrow, by our tests."], "caution": "Some of these results are doubtful; see the notes after them.", "values": {"lines_allowed_by_symmetry": 33, "strongest_line_cm-1": 338, "strongest_line_percent_of_area": 20, "strongest_line_efficiency_1e-9_per_cm_per_sr": 23, "total_efficiency_1e-9_per_cm_per_sr": 110, "lines": [{"frequency_cm-1": 60, "symmetry": "B", "area_percent_of_strongest": 4, "kinetic_energy_and_motion": "O 94%; turns PO₄ groups"}, {"frequency_cm-1": 105, "symmetry": "B", "area_percent_of_strongest": 31, "kinetic_energy_and_motion": "O 55%, Ga 20%, P 16%"}, {"frequency_cm-1": 132, "symmetry": "A", "area_percent_of_strongest": 5, "kinetic_energy_and_motion": "O 81%, P 16%"}, {"frequency_cm-1": 150, "symmetry": "B", "area_percent_of_strongest": 3, "kinetic_energy_and_motion": "O 70%, Ga 21%; turns PO₄ groups"}, {"frequency_cm-1": 165, "symmetry": "A", "area_percent_of_strongest": 38, "kinetic_energy_and_motion": "O 57%, P 19%, Ga 17%"}, {"frequency_cm-1": 173, "symmetry": "A", "area_percent_of_strongest": 18, "kinetic_energy_and_motion": "O 84%; turns PO₄ groups"}, {"frequency_cm-1": 204, "symmetry": "B", "area_percent_of_strongest": 2, "kinetic_energy_and_motion": "O 76%"}, {"frequency_cm-1": 261, "symmetry": "A", "area_percent_of_strongest": 29, "kinetic_energy_and_motion": "O 71%, Ga 22%"}, {"frequency_cm-1": 285, "symmetry": "B", "area_percent_of_strongest": 1, "kinetic_energy_and_motion": "O 46%, Ga 42%"}, {"frequency_cm-1": 338, "symmetry": "A", "area_percent_of_strongest": 100, "kinetic_energy_and_motion": "O 78%"}, {"frequency_cm-1": 344, "symmetry": "B", "area_percent_of_strongest": 8, "kinetic_energy_and_motion": "O 98%; bends PO₄ groups"}, {"frequency_cm-1": 363, "symmetry": "A", "area_percent_of_strongest": 15, "kinetic_energy_and_motion": "O 82%, P 16%"}, {"frequency_cm-1": 375, "symmetry": "A", "area_percent_of_strongest": 79, "kinetic_energy_and_motion": "O 93%; bends PO₄ groups"}, {"frequency_cm-1": 388, "symmetry": "B", "area_percent_of_strongest": 11, "kinetic_energy_and_motion": "O 52%, Al 39%"}, {"frequency_cm-1": 415, "symmetry": "B", "area_percent_of_strongest": 11, "kinetic_energy_and_motion": "O 59%, Ga 30%"}, {"frequency_cm-1": 420, "symmetry": "A", "area_percent_of_strongest": 17, "kinetic_energy_and_motion": "O 60%, Al 34%"}, {"frequency_cm-1": 491, "symmetry": "A", "area_percent_of_strongest": 30, "kinetic_energy_and_motion": "O 90%; bends PO₄ groups"}, {"frequency_cm-1": 493, "symmetry": "B", "area_percent_of_strongest": 3, "kinetic_energy_and_motion": "O 85%; bends PO₄ groups"}, {"frequency_cm-1": 523, "symmetry": "B", "area_percent_of_strongest": "<1", "kinetic_energy_and_motion": "O 46%, Al 43%"}, {"frequency_cm-1": 607, "symmetry": "A", "area_percent_of_strongest": 14, "kinetic_energy_and_motion": "O 59%, P 39%; bends PO₄ groups"}, {"frequency_cm-1": 643, "symmetry": "B", "area_percent_of_strongest": "<1", "kinetic_energy_and_motion": "O 59%, P 28%; bends PO₄ groups"}, {"frequency_cm-1": 660, "symmetry": "A", "area_percent_of_strongest": 7, "kinetic_energy_and_motion": "O 59%, P 28%; bends PO₄ groups"}, {"frequency_cm-1": 689, "symmetry": "B", "area_percent_of_strongest": 4, "kinetic_energy_and_motion": "O 42%, P 28%, Al 28%"}, {"frequency_cm-1": 717, "symmetry": "B", "area_percent_of_strongest": "<1", "kinetic_energy_and_motion": "O 37%, Al 33%, P 30%; stretches Al–O"}, {"frequency_cm-1": 732, "symmetry": "A", "area_percent_of_strongest": 1, "kinetic_energy_and_motion": "O 42%, Al 30%, P 28%; bends PO₄ groups"}, {"frequency_cm-1": 1053, "symmetry": "A", "area_percent_of_strongest": 5, "kinetic_energy_and_motion": "O 65%, P 35%; stretches P–O antisymmetrically"}, {"frequency_cm-1": 1056, "symmetry": "B", "area_percent_of_strongest": 4, "kinetic_energy_and_motion": "O 66%, P 34%; stretches P–O antisymmetrically"}, {"frequency_cm-1": 1064, "symmetry": "B", "area_percent_of_strongest": 4, "kinetic_energy_and_motion": "O 76%, P 22%; stretches P–O"}, {"frequency_cm-1": 1082, "symmetry": "A", "area_percent_of_strongest": 40, "kinetic_energy_and_motion": "O 98%; stretches P–O symmetrically"}, {"frequency_cm-1": 1107, "symmetry": "A", "area_percent_of_strongest": 4, "kinetic_energy_and_motion": "O 68%, P 31%; stretches P–O antisymmetrically"}, {"frequency_cm-1": 1107, "symmetry": "B", "area_percent_of_strongest": 3, "kinetic_energy_and_motion": "O 68%, P 31%; stretches P–O antisymmetrically"}, {"frequency_cm-1": 1121, "symmetry": "B", "area_percent_of_strongest": 3, "kinetic_energy_and_motion": "O 83%; stretches P–O"}, {"frequency_cm-1": 1207, "symmetry": "A", "area_percent_of_strongest": 4, "kinetic_energy_and_motion": "O 68%, P 32%; stretches P–O antisymmetrically"}], "optical_modes_by_where_symmetry_allows_them": {"Raman and infrared": "16A + 17B"}, "mean_electronic_permittivity": 2.3}, "structure": {"cell": {"a": 7.044, "b": 7.028, "c": 6.911, "beta": 90.53}, "sites": [["Ga", "2a", 0, 0, 0], ["Al", "2b", 0, 0.6208, 0.5], ["P", "4c", 0.1871, 0.3086, 0.7498], ["O", "4c", 0.0551, 0.1387, 0.7855], ["O", "4c", 0.0682, 0.4833, 0.6981], ["O", "4c", 0.1836, 0.7655, 0.421], ["O", "4c", 0.1991, 0.8452, 0.0634]], "relaxed_in": "r²SCAN", "starting_structure": "a calculated one from the Materials Project"}, "ground_state": {"method": "r²SCAN", "program": "dft", "energy_above_hull_meV_per_atom": 8, "magnetic_order": "none"}, "notes_on_the_results": {"notes": ["The line at 375 cm⁻¹ is 79% as strong as the strongest, so the calculation's error could make them change places.", "In the vibration at 338 cm⁻¹, with the largest move of an atom taken as 0.1 Å, the first-order changes of length include +0.02 to +0.04 Å for Al–O (1.74 Å long) and −0.01 to +0.05 Å for Ga–O (1.82 to 1.83 Å long).", "For the three strongest lines, the sites with at least 15% of the kinetic energy are: O4 (33%) and O2 (26%) in the A line at 338 cm⁻¹; O1 (38%), O2 (24%), O4 (16%) and O3 (15%) in the A line at 375 cm⁻¹; O4 (36%), O1 (26%) and O2 (22%) in the A line at 1082 cm⁻¹. An element's sites are numbered in the structure's order.", "Polar modes are given at their transverse frequencies, with only the Raman area that is scattered within about 15 cm⁻¹ of those. Their longitudinal and oblique waves scatter at other frequencies, up to 1237 cm⁻¹, and are left out of the lines, the total and the shares."]}, "run_times": {"this_property": ["r²SCAN DFPT Γ-point phonons, permittivity and Born charges with their ground state (12 atoms, 64 k-points, further k-points of its own for the field's response): 15 s on 16 vCPUs (AMD EPYC).", "r²SCAN DFPT Raman tensors and χ⁽²⁾ with their ground state (12 atoms, 48 k-points, further k-points of its own for the field's response): 52 s on 16 vCPUs (Intel Xeon).", "Together these used 18 vCPU-minutes."]}}